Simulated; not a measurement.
{"formula": "Cr2MnGa", "space_group": "Imm2", "property": "magnetic ground state among collinear orders", "method": {"name": "r²SCAN", "program": "dft", "known_error": "On metals of V to Ni other than oxides and halides in our tests, it told rightly whether a magnet has a net moment or is an antiferromagnet in 82 of 96, made strong magnets' net moments 14% too large on average, and gave moments to 13 of 22 that have no magnetic order. Its competing phases and elements may have used any of our builds. Put on one zero, their energies agreed within 0.13 meV per atom in nine of ten, but about one magnetic run in fifty ended in another state."}, "notes": ["The moments are spins alone, and a site's is that within a sphere whose radius is about 0.4 of its atom's shortest bond.", "A label such as Cr1 counts that element's sites, in the structure's order.", "r²SCAN puts the magnetic metals Cr, Fe and Co too low in energy beside many of their compounds, so one that has been made can seem unstable, most of all where that element is among its competing phases.", "Plain r²SCAN's moments in the antiferromagnetic metals that we tested were about right where the measured ones are large, but 1 to 2 μB too high where those are about 2 μB or less. Plain r²SCAN also gives moments, small or large, to many metals that have no magnetic order.", "r²SCAN's large moments on Cr made several metals' volumes over 5% too large in our tests."], "caution": "Some of these results are doubtful; see the notes after them.", "structure": {"cell": {"a": 3.153, "b": 4.228, "c": 8.432}, "sites": [["Cr", "2a", 0, 0, 0], ["Cr", "2b", 0, 0.5, 0.2558], ["Mn", "2a", 0, 0, 0.51], ["Ga", "2b", 0, 0.5, 0.7591]], "relaxed_in": "r²SCAN", "starting_structure": "a calculated one from the Open Quantum Materials Database"}, "values": {"magnetic_order": "antiferromagnetic", "kind_of_order_is_decided_in_this_method": true, "net_moment_μB_per_formula_unit": 0.0, "site_moments_μB": {"Cr1": [2.98, -2.98], "Cr2": [2.92, -2.92], "Mn": [3.57, -3.57], "Ga": [0.08, -0.08]}, "list_of_orders": [{"order": "the ground state's order (spins opposed in all of the Cr1–Cr2 pairs at 2.59 Å, all of the Cr2–Mn pairs at 2.60 Å and all of the Cr1–Mn pairs at 2.64 Å)", "energy_meV_per_magnetic_atom": -219}, {"order": "spins opposed in all of the Cr1–Cr2 pairs at 2.59 Å, none of the Cr2–Mn pairs at 2.60 Å and all of the Cr1–Mn pairs at 2.64 Å", "energy_meV_per_magnetic_atom": -28}, {"order": "spins opposed in all of the Cr1–Cr2 pairs at 2.59 Å, all of the Cr2–Mn pairs at 2.60 Å and none of the Cr1–Mn pairs at 2.64 Å", "energy_meV_per_magnetic_atom": 0}, {"order": "Cr opposed to Mn (spins opposed in none of the Cr1–Cr2 pairs at 2.59 Å, all of the Cr2–Mn pairs at 2.60 Å and all of the Cr1–Mn pairs at 2.64 Å)", "energy_meV_per_magnetic_atom": 90}]}, "ground_state": {"method": "r²SCAN", "program": "dft", "energy_above_hull_meV_per_atom": 44}, "notes_on_the_results": {"notes": ["By their coarse meshes of k-points, the list's energies can be several meV off.", "The crystal's relaxation began in space group F-43m with 4 atoms in the primitive cell, and didn't keep that symmetry.", "Spins are opposed in all of the Cr1–Cr2 pairs at 2.59 Å and in all of the Cr2–Mn pairs at 2.60 Å. The spins form alternating (100) layers, 1.6 Å apart. In the usual cubic axes of the undistorted crystal, they are (110) layers.", "This is the lowest state found from 29 collinear starts. The list's distances and energies, per Cr or Mn atom, are from rougher runs with fewer k-points, on one structure close to the final one. With the two compared states relaxed and with the full k-points, this state lies 11.5 meV per Cr or Mn atom below the state that parallel spins led to. Some spins of a parallel start turned over by themselves, so there is no relaxed parallel state to compare with. The list leaves out further states, from +155 up."]}}